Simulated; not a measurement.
{"formula": "Cs2UO4", "space_group": "I4/mmm", "property": "electronic permittivity and Born charges", "method": {"name": "HSE06 perturbation theory, with the ions held, on the structure from r²SCAN", "program": "dft", "known_error": "In our tests of HSE06 on 19 crystals without moments, the electronic permittivity was typically 2% from the measured one, and at worst 35% too low, but no tested crystal had Pa or a heavier actinide."}, "notes": ["The indices and the reflectance, at normal incidence, hold well below the gap and above the vibrations, and the polarisability is by Clausius and Mossotti's relation. A single permittivity is a mean over directions, and the single index and the reflectance follow from the mean electronic permittivity. The principal indices are listed lowest first, and the birefringence is their spread.", "Tensors have x along a and y in the plane of a and b, and a Born tensor is that of the atom at its site's listed position, with a row for each direction of the field. An element's sites are numbered in the structure's order.", "The structure's stability wasn't tested in HSE06.", "The values leave out spin–orbit coupling.", "The remaining notes are on the crystal's structure and ground state.", "Where empty 5f levels set the gap, that in r²SCAN can be far narrower than a hybrid functional's, and we haven't tested it against measurement.", "With spin–orbit coupling a gap in r²SCAN is usually too narrow, so it needn't be nearer the real one than the gap without."], "structure": {"cell": {"a": 4.404, "c": 14.974}, "sites": [["Cs", "4e", 0, 0, 0.3445], ["U", "2a", 0, 0, 0], ["O", "4c", 0, 0.5, 0], ["O", "4e", 0, 0, 0.1284]], "relaxed_in": "r²SCAN", "starting_structure": "a calculated one from the Materials Project"}, "values": {"electronic_permittivity": 3.51, "refractive_index": 1.87, "principal_refractive_indices": [1.785, 1.918, 1.918], "birefringence": 0.133, "reflectance_below_the_gap": 0.093, "electronic_polarisability_Å3_per_formula_unit": 15.8, "electronic_permittivity_tensor": [[3.68, 0, 0], [0, 3.68, 0], [0, 0, 3.19]], "born_charges_e": [{"site": "Cs", "mean": 1.37, "tensor": [[1.33, 0, 0], [0, 1.33, 0], [0, 0, 1.43]]}, {"site": "U", "mean": 6.31, "tensor": [[6.95, 0, 0], [0, 6.95, 0], [0, 0, 5.04]]}, {"site": "O1", "mean": -2.7, "tensor": [[-1.31, 0, 0], [0, -5.86, 0], [0, 0, -0.93]]}, {"site": "O2", "mean": -1.82, "tensor": [[-1.22, 0, 0], [0, -1.22, 0], [0, 0, -3.03]]}]}, "ground_state": {"method": "r²SCAN", "program": "dft", "energy_above_hull_meV_per_atom": 0, "magnetic_order": "none"}, "run_times": {"this_property": ["HSE06 single point (7 atoms, 32 k-points): 18 s on 16 vCPUs (AMD EPYC).", "HSE06 DFPT permittivity and Born charges with their ground state (7 atoms, 32 k-points, 64-point k-mesh for the field's response in a reduced basis, 1,280-point k-mesh for the sum of the electric susceptibility, 3×3×3 k-mesh for the exact exchange in that response): 22 min on 32 vCPUs (AMD EPYC).", "Together these used 12 vCPU-hours."]}}